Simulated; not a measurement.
{"step": "Al(N(CH3)2)3* → Al(N(CH3)2)2* + N(CH3)2*", "covered_by": "dmap*, 4 in the cell, or 2.4 a nm²", "abbreviations": {"dmap": "1-dimethylamino-2-propoxide, C5H12NO"}, "face": "NiAl(110)", "about": "Part of a network of reactions for the thermal atomic layer deposition of NiAl on itself. The slab was cut from the crystal at rev-vdW-DF2's lattice (a = 2.881 Å), and is 6.2 Å thick, with its lowest 50% of atoms held and Al and Ni outermost. In rev-vdW-DF2 it had the lowest surface energy of 8 endings of 5 low-index faces that aren't polar, each in its smallest cell, at chemical potentials midway between those of the film's equilibria with its two neighbouring solids. In rev-vdW-DF2's tests of this slab with Cl, CO and an adatom, a finer k-mesh than the energies' moved an energy of adsorption by up to 0.02 eV (1.2%), a wider cell (where the site was the same) by 0.01 eV (1.1%), and more held layers by 0.04 eV (2.9%), where the percentages are of those energies' mean size.", "method": "Plane-wave PAW DFT in our DFT code. rev-vdW-DF2 made the structures and vibrations, from starts that learned potentials proposed, and r²SCAN+rVV10, optB88-vdW and RPBE are single points on those structures. optB88-vdW is close kin to rev-vdW-DF2, so their agreement shows little. RPBE has no dispersion, so it binds large fragments too weakly, to the slab and to each other. A star marks what is adsorbed. Energies are electronic, with no zero-point energy unless they say so. PET-MAD ran with D3 dispersion. The slab is Al56Ni56, with its lowest 56 atoms held, in a cell of 1.64 nm² by 27.5 Å, with a dipole correction. Its k-mesh is 2×2 shifted for structures and 3×3 for energies, which are extrapolated from a Gaussian smearing of 0.2 eV. Each energy had a search for lower electronic states. rev-vdW-DF2's also tested for a magnet, and the other methods have spin only where it found one. In a bond or a structure the slab's atoms are marked (s) and the layer's (l), and z is from the slab's highest atom under the layer alone. Atoms count as bonded within 1.22 times the sum of their covalent radii plus 0.1 Å, and hollows of different stacking aren't told apart. Wavenumbers are with the slab held still, so by the reduced mass the stretch of a bond to one of its atoms is too low, by up to about half where that atom is much the lighter. The layer is held still too, so the stretch of a heavy atom's bond to one of its light atoms can be several times too low. The layer's copies are spectators, and whatever the equation names is added to them. Every structure has that same count, which stay whole on the slab but are arranged anew, and its energy is taken against the layer alone, as its own search arranged it, which needn't be the lowest way. What is added can squeeze the spectators into the rest of a small cell, which can cost more than on a wide face at this coverage. Only a metal atom that is added, bare or in a complex, may bond to spectators, and not if one of its ligands is their like. Any other bond to one counts as another species, and so as another step. Whether such a layer would form, or last at a process's temperature, isn't tested here. Each reactant and product is at its lowest found, in a cell of its own with the whole layer. But Al(N(CH3)2)3* was sought by landing the free molecule, so a lower form may lie behind a barrier. A path may pass through such a form, and the values still count from the given one.", "the_layer_alone_in_rev-vdW-DF2": {"copies_by_their_bonds": {"N to 1 Al; O to 1 Al and 1 Ni": 2, "N to 1 Al; O to 1 Al": 1, "O to 2 Al": 1}}, "search": "The learned potential PET-MAD began 18 scans and 40 guesses with the bonds half made, tried tops in 64 further arrangements of the spectators, and refined the lowest. DFT tried 3 of its lowest paths, and a lower one may exist. Moves between sites, of the spectators too, are taken to be faster than the step.", "known_errors": ["Against 15 barriers of small molecules on Ru, Rh, Ir and NiAl, derived from measurements (three are those of functionals that match molecular beams, one of them RPBE), the mean absolute error was 0.41 eV (46% of the mean size) in rev-vdW-DF2, 0.50 (55%) in r²SCAN+rVV10, 0.35 (39%) in optB88-vdW and 0.16 (18%) in RPBE. On average rev-vdW-DF2 put the 7 from the gas 0.56 eV (77%) too low, the 5 splittings on the surface 0.29 eV (31%) too low and the 3 recombinations 0.28 eV (22%) too high. In rev-vdW-DF2, 29 differences between them of over 0.2 eV (0.87 on average) were 58% off, and 86% had the right sign. So rev-vdW-DF2 missed our pass mark (0.2 eV and 25%, with differences under 50% off and 85% right in sign). RPBE met it. Trends between faces are barely tested. No measured case had a halogen, a precursor or a large ligand, or was on Mo or a silicide.", "In all 26 whole reactions that were checked against tabulated enthalpies (of metal halides, carbonyls and RuO₄), all four methods put the way from the gaseous precursor to the film too far uphill, by a mean 1.6 to 1.9 eV a molecule (47% to 57% of the mean size). Their spread doesn't show this error, and how it's shared among the steps is unknown.", "That check is of clean faces. Among spectators only two values were checked, water's binding among O on Ru and CO's barrier to burning among O on Rh (with 0.44 of a layer, against the measured 0.5), and the mean absolute error was 0.18 eV (20% of the mean size) in rev-vdW-DF2, 0.33 (37%) in r²SCAN+rVV10, 0.18 (21%) in optB88-vdW and 0.27 (30%) in RPBE. These are too few for a pass.", "A lower arrangement may exist. A fragment that is no step's reactant has seldom had such a start.", "Of 161 random states and tops on covered faces, a search twice as long from another seed found one lower by over 0.1 eV for 29 (18%), by 1.12 eV at most, and only a higher one for 25. It found one for 1 of the 2 that had none.", "In 14 random cases with no spin in the narrower cells, VASP's r²SCAN+rVV10 gave the saddles' heights over their two ends within 0.008 eV of this program's on average (1.0% of their mean size), and 0.04 eV at worst."], "outcome": "The top is a saddle that was converged on DFT's forces, with a negative curvature along its mode. DFT relaxations from its two sides gave the structures before and after it. Those could stop at 0.05 eV/Å, so either may be a shelf and no true minimum.", "top_above_the_reactants_eV": {"covered": {"rev-vdW-DF2": 0.81, "r²SCAN+rVV10": 0.84, "optB88-vdW": 0.83, "RPBE": 0.73, "range": "0.11 eV, 14% of their mean size (0.03 eV without RPBE)"}, "clean": {"rev-vdW-DF2": 0.69, "r²SCAN+rVV10": 0.75, "optB88-vdW": 0.71, "RPBE": 0.64}}, "top_above_the_free_molecule_eV": {"covered": {"rev-vdW-DF2": -0.02, "r²SCAN+rVV10": 0.07, "optB88-vdW": -0.42, "RPBE": 2.19, "range": "2.61 eV, 387% of their mean size (0.49 eV without RPBE)", "signs": "differ"}, "clean": {"rev-vdW-DF2": -1.88, "r²SCAN+rVV10": -2.01, "optB88-vdW": -1.98, "RPBE": -0.11}}, "rise_of_the_top_from_the_clean_face_eV": {"rev-vdW-DF2": 1.86, "r²SCAN+rVV10": 2.08, "optB88-vdW": 1.56, "RPBE": 2.3, "range": "0.74 eV, 38% of their mean size (0.52 eV without RPBE)", "signs": "agree"}, "rates": {"about": "By transition-state theory, at kT/h over the highest in free energy of the top and the two sides, with no tunnelling, diffusion or count of equivalent paths. Where two fragments meet, a constant is per site, and is to be multiplied by both coverages. The adsorbate's atoms vibrate harmonically on a rigid slab, with imaginary modes and those under 50 cm⁻¹ raised to that, which understates the entropy of what is loosely bound. They leave out the layer's own vibrations and the entropy of its arrangements. The products apart have no energy here, so no rise to them is counted.", "°C": [200, 300, 400], "forward": {"rev-vdW-DF2_zero_point_change_to_the_top_eV": -0.05, "rev-vdW-DF2_prefactor_over_the_top_at_300_°C_per_s": "1.6e+13", "log10_rate_constant_per_s": {"rev-vdW-DF2": [5.1, 6.6, 7.6], "r²SCAN+rVV10": [4.8, 6.3, 7.4], "optB88-vdW": [4.9, 6.4, 7.5], "RPBE": [6.0, 7.3, 8.2], "range": [1.2, 1.0, 0.8], "range_without_RPBE": [0.3, 0.3, 0.2]}}, "from_the_gas": {"about": "Of an ideal gas that is trapped at every collision, and then either leaves or takes this step, on 15 sites a nm². It assumes a free way to where the path begins, which may be a ready hole in the layer, so the real chance may be orders of magnitude lower.", "collisions_per_site_and_s_at_10_Pa": [6400.0, 5800.0, 5400.0], "log10_chance_per_collision_if_the_way_in_is_free": {"rev-vdW-DF2": [-8.5, -8.3, -8.2], "r²SCAN+rVV10": [-9.4, -9.1, -8.9], "optB88-vdW": [-4.2, -4.8, -5.2], "RPBE": [-32.1, -27.8, -24.8], "range": [27.9, 23.0, 19.6], "range_without_RPBE": [5.2, 4.3, 3.7]}}}, "in_rev-vdW-DF2": {"apart": {"Al(N(CH3)2)3*": "Al to 2 Al and 1 Ni; N to 1 Al (×2)"}, "along_the_path": {"before": {"eV_against_the_top_on_the_structures_mesh": -0.8, "parting_Al1–N6_Å": 1.98, "bonded": "Al to 2 Al and 1 Ni; N to 1 Al (×2)"}, "top": {"eV_against_the_top_on_the_structures_mesh": 0.0, "parting_Al1–N6_Å": 3.11, "bonded": "Al to 2 Al and 1 Ni; N to 1 Al (×2)"}, "after": {"eV_against_the_top_on_the_structures_mesh": -0.13, "parting_Al1–N6_Å": 3.65, "bonded": "Al to 2 Al and 1 Ni; N to 1 Al and 1 Ni; N to 1 Al"}}, "at_the_top": {"bonds_to_the_slab_Å": {"Al1–Ni(s)": [2.25], "Al1–Al(s)": [2.9, 3.06], "N6–Al(s)": [1.9], "N15–Al(s)": [2.11]}, "own_bonds_Å": {"C2–N6": 1.45, "N6–C7": 1.45, "Al1–N15": 1.94, "C11–N15": 1.47, "N15–C16": 1.47, "Al1–N24": 1.82, "C20–N24": 1.45, "N24–C25": 1.45}, "bader_charge_e": -0.39, "bader_charges_e": {"Al1": 2.05, "C2": 0.33, "N6": -1.34, "C7": 0.33, "C11": 0.29, "N15": -1.48, "C16": 0.29, "C20": 0.35, "N24": -1.39, "C25": 0.35}, "work_function_eV": {"the_layer_alone": 2.76, "with_it": 3.12}, "wavenumbers_cm-1": "104i 74 94 108 121 132 139 166 180 182 201 213 218 234 244 246 257 266 277 288 311 321 324 351 383 392 438 508 532 626 906 936 973 1029 1036 1053 1072 1078 1081 1109 1116 1126 1135 1145 1153 1210 1216 1248 1371 1374 1385 1389 1395 1397 1404 1409 1414 1416 1421 1425 1434 1441 1444 1449 1462 1467 2829 2842 2844 2855 2857 2889 2890 2900 2918 2925 2955 2964 2969 2975 2976 3003 3021 3033", "to_the_nearest_spectators_Å": ["H19–H(l) 1.78", "H13–H(l) 1.79", "H13–H(l) 2.05"], "structure_Å": "Al1 0.00 0.00 1.59; C2 3.31 -0.18 2.39; H3 3.60 0.73 1.84; H4 2.51 0.09 3.12; H5 4.17 -0.51 2.99; N6 2.86 -1.21 1.48; C7 2.63 -2.43 2.23; H8 3.58 -2.90 2.54; H9 2.10 -3.19 1.62; H10 2.03 -2.23 3.14; C11 1.33 2.49 2.46; H12 1.50 2.21 3.52; H13 1.28 3.59 2.40; H14 2.20 2.17 1.86; N15 0.10 1.91 1.91; C16 -1.05 2.45 2.64; H17 -1.10 3.54 2.51; H18 -1.02 2.21 3.72; H19 -1.98 2.03 2.22; C20 -0.05 -0.30 4.49; H21 0.32 0.73 4.43; H22 -0.98 -0.30 5.10; H23 0.69 -0.90 5.05; N24 -0.29 -0.86 3.17; C25 -0.68 -2.25 3.27; H26 -1.60 -2.37 3.89; H27 -0.88 -2.68 2.28; H28 0.11 -2.86 3.75; Al(s) 2.20 -0.99 -0.29; Al(s) -0.09 2.31 -0.16; Ni(s) -0.14 -0.24 -0.65; H(l) -3.65 1.45 2.00; H(l) 0.55 5.19 2.71; H(l) 3.21 4.27 2.41"}}, "notes": ["In RPBE the reactant lies above the free molecule at this structure, so barriers and rates from that state mean little there."], "doubts": ["The barrier to getting through the layer from the gas has no estimate here, and may be what limits this step."], "notes_on_the_results": {"doubts": ["Al(N(CH3)2)3*, with the layer, moves an atom of the slab by about 1.15 Å, so it doesn't simply lie on the face as that was cut.", "The top, with the layer, moves an atom of the slab by about 1.29 Å, so it doesn't simply lie on the face as that was cut."]}, "run_times": ["a search for a fragment's layers with the learned potential PET-MAD (283 atoms): 6,608 s on 16 vCPUs (AMD EPYC).", "anneals by molecular dynamics, and relaxations with a learned potential, and not DFT (188 atoms): 114 s on one shared H100.", "relaxations with a learned potential, and not DFT (188 atoms): 2 s on one shared H100.", "rev-vdW-DF2 relaxation of a slab in our DFT code, 5 runs (188 atoms): 220 to 797 s each on 16 vCPUs (AMD EPYC, Intel Xeon).", "rev-vdW-DF2 single point on a slab in our DFT code, with a search for lower electronic states, 2 runs (188 atoms): 56 to 491 s each on 16 vCPUs (AMD EPYC).", "a search for a fragment's poses with the learned potential PET-MAD (140 atoms): 2,565 s on 16 vCPUs (AMD EPYC).", "a search for a step's saddles with the learned potential PET-MAD, 2 runs (140 to 216 atoms): 1,501 to 4,991 s each on 16 vCPUs (AMD EPYC, Intel Xeon).", "a search for a fragment's poses among spectators with the learned potential PET-MAD (216 atoms): 3,258 s on 16 vCPUs (Intel Xeon).", "rev-vdW-DF2 search for a saddle and its ends in our DFT code, with the learned potential PET-MAD choosing the steps (216 atoms): 2,885 s on 16 vCPUs (AMD EPYC).", "r²SCAN+rVV10 single point on a slab in our DFT code, with a search for lower electronic states (188 atoms): 586 s on 16 vCPUs (AMD EPYC).", "optB88-vdW single point on a slab in our DFT code, with a search for lower electronic states (188 atoms): 96 s on 16 vCPUs (AMD EPYC).", "RPBE single point on a slab in our DFT code, with a search for lower electronic states (188 atoms): 74 s on 16 vCPUs (AMD EPYC).", "rev-vdW-DF2 single point on a slab in our DFT code, with a search for lower electronic states (216 atoms): 338 s on 32 vCPUs (AMD EPYC).", "r²SCAN+rVV10 single point on a slab in our DFT code, with a search for lower electronic states (216 atoms): 179 s on 32 vCPUs (AMD EPYC).", "optB88-vdW single point on a slab in our DFT code, with a search for lower electronic states (216 atoms): 125 s on 32 vCPUs (Intel Xeon).", "RPBE single point on a slab in our DFT code, with a search for lower electronic states (216 atoms): 90 s on 32 vCPUs (Intel Xeon).", "rev-vdW-DF2 force constants of an adsorbate by finite differences in our DFT code, 5 runs (216 atoms): 942 to 1,778 s each on 16 vCPUs (AMD EPYC, Intel Xeon)."]}